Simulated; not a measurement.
{"formula": "CuScSe2", "space_group": "Pnma", "property": "effective masses", "method": {"name": "r²SCAN without spin–orbit coupling or phonons, as the bare bands' conductivity masses, averaged over each edge's carriers at 300 K", "program": "The DFT code and BoltzTraP2 26.3.1", "known_error": "In our tests against HSE06 with spin–orbit coupling, r²SCAN's mean masses were 8% off for the electrons of 12 semiconductors and 13% off for the holes of nine, which were mostly too light."}, "notes": ["A carrier's mass is the harmonic mean over directions.", "The distance to the next band is the least at one k-point, among the states within 0.1 eV of the edge.", "Coordinates of k are in the reciprocal axes of the conventional cell.", "The remaining notes are on the crystal's structure and ground state.", "r²SCAN puts Cu's and Ag's filled d levels too high, so such a compound's gap is typically 0.6 to 1.1 eV too narrow, and can close."], "values": {"electron_mass_mₑ": 0.94, "electron_masses_by_direction_mₑ": {"along b": 0.44, "along c": 1.9, "along a": 2.5}, "electron_density_of_states_mass_mₑ": 1.8, "effective_density_of_conduction_states_at_300_K_per_cm3": 6.1e+19, "conduction_bottom_at": "near k = (0, 0, 0.4)", "distance_to_the_next_conduction_band_eV": 0.0, "hole_mass_mₑ": 0.6, "hole_masses_by_direction_mₑ": {"along b": 0.43, "along c": 0.71, "along a": 0.82}, "hole_density_of_states_mass_mₑ": 0.65, "effective_density_of_valence_states_at_300_K_per_cm3": 1.3e+19, "valence_top_at": "Γ", "distance_to_the_next_valence_band_eV": 0.0}, "structure": {"cell": {"a": 13.348, "b": 3.917, "c": 6.36}, "sites": [["Cu", "4c", 0.0486, 0.25, 0.1192], ["Sc", "4c", 0.369, 0.25, 0.9808], ["Se", "4c", 0.045, 0.25, 0.7357], ["Se", "4c", 0.2131, 0.25, 0.2639]], "relaxed_in": "r²SCAN", "starting_structure": "a calculated one from the Alexandria database"}, "ground_state": {"method": "r²SCAN", "program": "dft", "energy_above_hull_meV_per_atom": 10, "magnetic_order": "none"}, "notes_on_the_results": {"notes": ["The remaining notes are on the crystal's structure and ground state.", "The crystal lies 10 meV per atom above another structure of this formula, one from the Materials Project in space group C2/m."]}, "run_times": {"this_property": ["r²SCAN single point with band energies, 6 runs (16 atoms, 30 k-points): from 7 s (bands at 42 k-points) to 40 s (bands at 320 k-points) on 16 vCPUs (AMD EPYC), summing to 2.8 min.", "r²SCAN single point with band energies (16 atoms, 30 k-points, bands at 1 k-point): 20 s on 4 vCPUs (Intel Xeon).", "BoltzTraP2, band interpolation and Boltzmann transport (16 atoms, 9 bands, 732 irreducible k-points): 20 s on 4 vCPUs (AMD EPYC).", "Together these used 47 vCPU-minutes."]}}